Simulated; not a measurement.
{"formula": "Tl3USb3S8", "space_group": "R-3m", "property": "effective masses", "method": {"name": "r²SCAN+rVV10 without spin–orbit coupling or phonons, as the bare bands' conductivity masses, averaged over each edge's carriers at 300 K", "program": "The DFT code and BoltzTraP2 26.3.1", "known_error": "We have no test on magnets or on bands as narrow as its holes', whose masses depend strongly on the functional, and whose real carriers often hop as small polarons."}, "notes": ["A carrier's mass is the harmonic mean over directions.", "The distance to the next band is the least at one k-point, among the states within 0.1 eV of the edge.", "The masses are averaged over magnetic domains.", "The moments are held in their order, which a real crystal may have lost at 300 K. Another order, even of nearly the same energy, can halve or double a heavy mass.", "Values are capped at 50 mₑ. A heavier mass is only rough, and the interpolation's noise can make it far too light.", "In reality an actinide's 5f bands are much changed by spin–orbit coupling and by correlation, which are left out, so the figures for any edge that is made of them are only a rough guide.", "The remaining notes are on the crystal's structure and ground state.", "A partly filled 5f shell has several states in r²SCAN, and a calculation can end in one that is up to 0.1 eV per atom above the lowest, with another gap and another ranking of the magnetic orders.", "The ground state's moments on uranium are the spins alone, without the orbital moments that spin–orbit coupling brings. The real moments on uranium, and their order, may be quite different, or they may vanish.", "r²SCAN puts the filled 5f levels of uranium too high and the empty ones too low, so the real gap may be much wider than r²SCAN's.", "The ground state's band edges weren't searched for again with spin–orbit coupling, so its gap with that may be too wide. The ground state's two gaps alone don't show whether spin–orbit coupling has inverted the bands.", "With spin–orbit coupling a gap in r²SCAN+rVV10 is usually too narrow, unless the bands are inverted, so it needn't be nearer the real one than the gap without.", "r²SCAN+rVV10 can choose the wrong magnetic order, or give one to a crystal that really has none."], "caution": "Some of these results are doubtful; see the notes after them.", "values": {"electron_mass_mₑ": 0.23, "electron_density_of_states_mass_mₑ": 0.22, "effective_density_of_conduction_states_at_300_K_per_cm3": 2.6e+18, "distance_to_the_next_conduction_band_of_its_spin_eV": 0.35, "hole_mass_mₑ": 19, "hole_masses_by_direction_mₑ": {"in the ab plane": 14, "along c": "over 50"}, "hole_density_of_states_mass_mₑ": 11, "effective_density_of_valence_states_at_300_K_per_cm3": 9e+20, "distance_to_the_next_valence_band_of_its_spin_eV": 0.0}, "structure": {"cell": {"a": 7.999, "c": 22.064}, "sites": [["Tl", "9d", 0.5, 0, 0.5], ["U", "3a", 0, 0, 0], ["Sb", "9e", 0.5, 0, 0], ["S", "6c", 0, 0, 0.2643], ["S", "18h", 0.1647, 0.8353, 0.067]], "relaxed_in": "r²SCAN+rVV10", "starting_structure": "a calculated one from the Alexandria database"}, "ground_state": {"method": "r²SCAN+rVV10", "program": "dft", "energy_above_hull_meV_per_atom": 52, "magnetic_order": "antiferromagnetic"}, "notes_on_the_results": {"notes": ["Spin–orbit coupling, which is left out, takes much of r²SCAN+rVV10's gap, so the real masses may be far from these, and even several times lighter.", "Holes: 13.6 mₑ in the ab plane and 76 along c, with a harmonic mean of 18.7. Their density-of-states mass, with all bands and valleys, is 10.9 mₑ. At the edge's own wavevector, the next band of its spin lies 0.04 eV lower. Among the states within 0.1 eV of the edge, that vertical distance falls to zero.", "HSE06 puts a band edge in another valley, so the masses may differ from these.", "The gap of these bands, 0.40 eV, is well under HSE06's, 0.81, so a light band's mass is probably too light.", "The magnetic cell is twice as large as the crystal's primitive cell. That folds the bands, so the next band can be the same one, brought from another wavevector.", "The remaining notes are on the crystal's structure and ground state.", "In its magnetic order, a distortion strains the crystal by up to 0.4%, which is averaged out in the structure that is given."]}, "run_times": {"this_property": ["r²SCAN+rVV10 single point with band energies, 7 runs (30 atoms, 64 k-points, spin-polarised): from 6.3 min (bands at 124 k-points) to 25 min (bands at 320 k-points) on 16 vCPUs, summing to 87 min.", "BoltzTraP2, band interpolation and Boltzmann transport (30 atoms, 10 bands, 324 irreducible k-points): 8 s on 4 vCPUs (AMD EPYC).", "Together these used 23 vCPU-hours."]}}